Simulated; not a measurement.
{"material": "amorphous Ni₅₀W₃₀B₂₀", "nominal_atomic_percent": {"B": 20.0, "Ni": 50.0, "W": 30.0}, "how_its_cells_were_made": "The learned potential PET-MAD-S 1.6 cooled 6 melts of about 100 atoms (starting temperature 4000 to 4500 K) at 110 to 120 K/ps, with its pressure corrected to DFT's, to 45% of their starting temperature, and then to 300 K in a few ps. VASP, in r²SCAN at one k-point, without spin, then relaxed each glass's atoms and volume at 0 K. So fast a quench leaves more disorder than a real glass has, and the composition may really crystallise or unmix.", "cell": "Number 1 of 6. One cell's values scatter about the glass's.", "atoms_in_the_cell": {"B": 20, "Ni": 50, "W": 30}, "structure": {"method": "A learned potential's quench, relaxed in r²SCAN by VASP.", "cubic_cell_side_angstrom": 10.385, "positions_angstrom": {"B": [[2.98, 4.04, 3.29], [3.0, 6.57, 7.09], [9.86, 9.35, 3.02], [8.28, 6.81, 8.79], [0.56, 3.73, 1.26], [7.61, 3.66, 8.19], [8.66, 2.67, 3.4], [7.88, 10.06, 7.77], [1.07, 5.46, 1.65], [6.19, 4.95, 0.19], [4.98, 10.29, 0.26], [8.3, 7.54, 0.92], [10.23, 4.99, 5.79], [5.84, 7.4, 2.99], [3.89, 10.07, 5.53], [0.01, 1.96, 8.38], [5.82, 5.09, 5.64], [2.63, 5.3, 9.02], [8.15, 1.87, 0.28], [4.74, 10.24, 2.03]], "Ni": [[8.2, 1.86, 8.36], [1.31, 1.34, 10.36], [2.2, 4.79, 5.01], [8.27, 5.0, 9.59], [6.72, 2.61, 3.95], [7.32, 7.76, 7.43], [4.07, 6.7, 8.93], [3.04, 10.24, 3.67], [1.57, 7.11, 8.54], [4.64, 6.37, 1.07], [1.39, 0.51, 8.06], [0.13, 1.21, 4.13], [5.12, 6.69, 6.86], [9.8, 2.9, 10.15], [4.82, 2.6, 8.61], [4.26, 4.48, 9.99], [2.34, 6.7, 0.45], [9.69, 3.84, 7.89], [9.83, 6.24, 7.7], [7.74, 9.18, 5.72], [6.55, 6.79, 9.8], [5.44, 9.12, 6.34], [9.49, 1.72, 1.85], [7.76, 3.53, 1.79], [2.41, 2.26, 4.47], [9.73, 0.74, 6.77], [9.87, 7.32, 9.88], [7.99, 8.72, 9.53], [10.38, 6.25, 3.92], [6.86, 0.45, 9.81], [6.34, 3.14, 6.56], [6.42, 7.11, 4.96], [6.02, 4.84, 8.46], [3.82, 8.54, 10.33], [7.47, 1.0, 6.16], [2.63, 4.28, 1.32], [0.63, 10.25, 1.78], [5.37, 1.07, 5.32], [1.45, 5.05, 7.25], [8.95, 7.09, 5.58], [9.89, 9.24, 4.99], [3.6, 0.39, 9.18], [6.64, 3.04, 10.06], [1.38, 8.47, 3.72], [4.44, 1.61, 3.09], [6.83, 6.0, 1.83], [2.92, 10.35, 1.22], [2.28, 6.19, 3.02], [8.61, 9.65, 1.36], [5.81, 0.72, 7.71]], "W": [[0.27, 3.78, 3.53], [4.16, 2.09, 0.53], [9.26, 5.46, 1.6], [3.5, 1.55, 6.88], [5.27, 3.85, 2.03], [2.16, 3.04, 8.84], [8.16, 0.34, 3.8], [1.11, 7.22, 5.91], [3.07, 8.89, 7.55], [0.3, 7.66, 1.73], [8.02, 5.03, 4.09], [3.6, 7.9, 5.06], [4.66, 5.69, 3.77], [5.8, 9.49, 3.85], [1.92, 2.03, 2.18], [6.58, 1.14, 1.77], [8.22, 7.79, 3.25], [1.43, 9.15, 9.95], [0.59, 5.11, 9.83], [5.57, 8.92, 8.75], [6.27, 8.67, 1.17], [3.9, 4.45, 7.22], [9.61, 0.18, 9.63], [10.1, 8.77, 7.62], [7.74, 5.35, 6.74], [3.65, 8.19, 2.41], [1.02, 2.68, 6.35], [4.51, 3.36, 4.89], [8.83, 2.93, 5.59], [1.61, 10.2, 5.7]]}}, "density": {"method": "The volume that VASP's r²SCAN gave after the learned potential's quench.", "known_error": "Against 31 measured amorphous metals it was 3% high on average, and its root-mean-square error in a change was 9%.", "g_per_cm3": 12.8}, "resistivity": {"method": "Calculated by the Kubo–Greenwood formula, in r²SCAN without spin, by our plane-wave PAW DFT code, at 500 eV on a shifted 3×3×3 mesh. The formula's delta function is broadened to a half-width of 0.1 eV at 1/e of its height. The conductivity is averaged over the axes. The structure is VASP's relaxed one, with no thermal motion, so the temperature enters only by the Fermi function. Spin–orbit coupling, localisation beyond the cell, and a real sample's impurities, voids and surfaces are left out.", "known_error": "It narrowly missed our bar on 93 measured amorphous metals with under 40% of Mn, Fe and Co. It was about 10% low on average, and the root-mean-square error of the logarithm was 26% (32% among films), against 53% for one constant. By a split made afterwards, the 71 that are based on transition metals give 21% against 28%, with 83% of clearly different pairs in the right order, where our bar is 85%. All ten that measure over 300 µΩ cm came out at 0.4 to 0.7 of that. Only one of the 93 held nitrogen, and none was a boride or phosphide of an early transition metal.", "at_300_k_microohm_cm": 161.0, "at_other_broadenings_microohm_cm": {"0.05 eV": 157.0, "0.2 eV": 154.0, "0.4 eV": 153.0}, "notes_on_the_results": {"cautions": ["Among the checked alloys that were calculated at 100 to 200 µΩ cm, one constant did as well as this method (22%), so a small difference from another such alloy may not be real."]}}, "density_of_states": {"method": "Our sums over the same levels, in r²SCAN without spin, by our plane-wave PAW DFT code, each broadened by exp(−x²/s²) with s = 0.15 eV, and counting both spins.", "known_error": "It wasn't checked against measurements. A measured Sommerfeld coefficient is larger than the bare one, by the electrons' coupling to vibrations and spins.", "at_the_fermi_level_per_ev_and_atom": 0.66}, "run_times": ["r²SCAN ground state and Kubo–Greenwood sums in our DFT code (100 atoms): 148 s on 16 vCPUs (AMD EPYC)."]}